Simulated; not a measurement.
{"formula": "C22H40N10O8", "space_group": "P-1", "property": "orbital make-up of the electronic states", "method": {"name": "r²SCAN+rVV10, with Löwdin's projections of the states", "program": "our DFT code", "known_error": "In our tests on 61 crystals, our DFT code and VASP agreed within 0.05 eV on a centre and 1 point on a share nine times in ten, but another choice of orbitals often changes a share by 10 to 60% of itself, and typically moves a centre by 0.1 eV, or by 0.3 for an early metal's d and 0.7 for a metal's p."}, "notes": ["Our DFT code projects the states on free atoms' orbitals, made orthogonal by Löwdin's method, and our own script averages over energy, so counts and shares are approximate.", "A shell's centre is the mean energy of the middle 80% of its filled states, over all its element's atoms, and its marks are the means around their 10% and 90% points. Its count includes its share of the bonds, so a formally empty shell has one too.", "What a shell has below the lowest energy that is counted, as in the 2s bands of N, O and F, is left out, so its count can be short.", "Energies are from the valence-band top, and states are counted down to −12 eV. A shell may have gaps between its marks, so its centre is a mean and needn't be a level. Weight in a distant band can pull a mark far out, and the centre too.", "The shares of the highest filled and the lowest empty state are means over any states that are degenerate with them. Those within 0.3 eV can differ, since a flatter band nearby can outweigh that state.", "The rest of the states lies in shells that aren't named, such as most elements' outer s, or in no orbital, as between the atoms.", "The remaining notes are on the crystal's structure and ground state.", "In a crystal of molecules, the gap in r²SCAN+rVV10 was typically 35 to 45% narrower than by G₀W₀ in our tests."], "structure": {"cell": {"a": 6.992, "b": 10.692, "c": 10.909, "alpha": 62.63, "beta": 90.14, "gamma": 71.9}, "sites": [["C", "2i", -0.0074, 0.2427, 0.2956], ["C", "2i", 0.0208, 0.6903, 0.8494], ["C", "2i", 0.0579, 0.4321, 0.6994], ["C", "2i", 0.0556, 0.522, 0.5427], ["C", "2i", 0.1545, 0.2637, 0.7571], ["C", "2i", 0.1474, 0.27, 0.0913], ["C", "2i", 0.1771, 0.1366, 0.3815], ["C", "2i", 0.332, 0.1624, 0.1775], ["C", "2i", 0.3461, 0.0961, 0.3229], ["C", "2i", 0.4207, 0.8035, 0.985], ["C", "2i", 0.4671, 0.5617, 0.1659], ["H", "2i", 0.0178, 0.3584, 0.4903], ["H", "2i", 0.0463, 0.862, 0.2876], ["H", "2i", 0.0821, 0.9784, 0.324], ["H", "2i", 0.0968, 0.5426, 0.2773], ["H", "2i", 0.1389, 0.7278, 0.6577], ["H", "2i", 0.1446, 0.4642, 0.7564], ["H", "2i", 0.1637, 0.6072, 0.9173], ["H", "2i", 0.135, 0.3203, -0.0212], ["H", "2i", 0.212, 0.5065, 0.5219], ["H", "2i", 0.1861, 0.0849, 0.4943], ["H", "2i", 0.1806, 0.823, 0.0895], ["H", "2i", 0.1987, 0.9917, 0.962], ["H", "2i", 0.3462, 0.7631, 0.4534], ["H", "2i", 0.4194, 1.0039, 0.8246], ["H", "2i", 0.4287, 0.2709, 0.5682], ["H", "2i", 0.4581, 0.3529, 0.2877], ["H", "2i", 0.4671, 0.5034, 0.3694], ["H", "2i", 0.463, 0.405, 0.1087], ["H", "2i", 0.4891, 0.0111, 0.3888], ["H", "2i", 0.4981, 0.325, 0.7335], ["O", "2i", 0.0565, 0.1819, 0.8297], ["O", "2i", 0.0959, 0.874, 0.364], ["O", "2i", 0.3288, 0.2106, 0.7318], ["O", "2i", 0.4871, 0.702, 0.5043], ["N", "2i", 0.2665, 0.8778, 0.0255], ["N", "2i", 0.4573, 0.4303, 0.1886], ["N", "2i", 0.4555, 0.5912, 0.2729], ["N", "2i", 0.4958, 0.889, 0.8761], ["N", "2i", 0.4945, 0.6543, 0.0385]], "relaxed_in": "r²SCAN+rVV10", "starting_structure": "a measured one from the Crystallography Open Database"}, "values": {"filled_shells": {"C 2p": {"electrons_per_atom": 2.6, "centre_eV": -4.84, "lower_mark_eV": -9.3, "upper_mark_eV": -1.2}, "H 1s": {"electrons_per_atom": 0.6, "centre_eV": -6.25, "lower_mark_eV": -9.8, "upper_mark_eV": -2.8}, "O 2p": {"electrons_per_atom": 4.9, "centre_eV": -3.5, "lower_mark_eV": -7.7, "upper_mark_eV": -0.8}, "N 2p": {"electrons_per_atom": 4.0, "centre_eV": -4.96, "lower_mark_eV": -9.9, "upper_mark_eV": -0.6}}, "shares_within_0.3_eV_of_the_valence_band_top_percent": {"C 2p": 52, "N 2p": 44, "O 2p": 2, "the rest": 2}, "shares_within_0.3_eV_of_the_conduction_band_bottom_percent": {"C 2p": 75, "N 2p": 15, "H 1s": 2, "O 2p": 1, "the rest": 7}, "shares_of_the_highest_filled_state_percent": {"C 2p": 52, "N 2p": 44, "O 2p": 3, "the rest": 2}, "shares_of_the_lowest_empty_state_percent": {"C 2p": 77, "N 2p": 14, "H 1s": 1, "the rest": 8}}, "ground_state": {"method": "r²SCAN+rVV10", "program": "our DFT code", "energy_above_hull_meV_per_atom": 104, "magnetic_order": "none"}, "notes_on_the_results": {"notes": ["The remaining notes are on the crystal's structure and ground state.", "Its volume ends 5% smaller than in the measured structure from which it began. The calculation leaves out thermal and zero-point expansion."]}, "run_times": {"this_property": ["Our DFT code, r²SCAN+rVV10 single point with density of states (80 atoms, 36 k-points, 378-point k-mesh for the density of states): 3.1 min on 16 vCPUs (AMD EPYC)."]}}